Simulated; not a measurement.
{"formula": "CsTi2Br7", "space_group": "P2_1/m", "property": "band gap", "method": {"name": "HSE06, without phonons or spin–orbit coupling", "program": "dft", "known_error": "In our tests on 44 magnetic insulators of 3d metals, HSE06 missed the measured gap, mostly an edge of absorption, by 0.7 eV on average, and was usually too wide."}, "notes": ["Excitations within a partly filled d shell can absorb light far below this gap.", "Coordinates of k are in the reciprocal axes of the conventional cell.", "The remaining notes are on the crystal's structure and ground state.", "r²SCAN+U+rVV10 can choose the wrong magnetic order, or give one to a crystal that really has none.", "A U can give moments to a compound with one d electron that really has none, as it does the metal SrVO₃, and VO₂, whose ions really pair."], "values": {"band_gap_eV": 2.7, "gap_type": "indirect, but nearly direct", "valence_top_at": "zone-boundary point k = (0.5, 0, −0.5)", "conduction_bottom_at": "Γ", "least_direct_gap_eV": 2.72, "least_direct_gap_at": "zone-boundary point k = (0.5, 0, 0)", "sizes_of_the_largest_moments_within_atomic_spheres_μB": {"Ti": 0.83}}, "structure": {"cell": {"a": 6.634, "b": 12.314, "c": 7.57, "beta": 91.11}, "sites": [["Cs", "2e", 0.0693, 0.25, 0.3668], ["Ti", "4f", 0.4049, 0.1112, 0.8572], ["Br", "2e", 0.1002, 0.25, 0.8683], ["Br", "2e", 0.5585, 0.25, 0.0966], ["Br", "2e", 0.563, 0.25, 0.6322], ["Br", "4f", 0.2476, 0.0017, 0.6257], ["Br", "4f", 0.2615, 0.5012, 0.1171]], "relaxed_in": "r²SCAN+U+rVV10 (U = 1.4 eV on Ti)", "starting_structure": "a guess, made by putting other elements into another crystal's structure, and relaxing or resizing it with learned potentials"}, "ground_state": {"method": "r²SCAN+U+rVV10", "program": "dft", "energy_above_hull_meV_per_atom": 0, "band_gap_eV": 1.88, "magnetic_order": "antiferromagnetic"}, "run_times": {"this_property": ["HSE06 single point with band energies (20 atoms, 12 k-points, bands at 6 k-points, spin-polarised): 69 s on 32 vCPUs (Intel Xeon)."]}}